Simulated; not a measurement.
{"series": "Guests put into the same voids of amorphous NbN, in which only the guest changes", "guest": "Ir", "host": "amorphous NbN", "what": "One extra Ir atom, put in turn into each cell's roomiest void and the roomiest that lies 4.5 Å or more from that, and the lowest way that was found out of the place in which it comes to rest. That can be the site of a host atom, which it has pushed away. These are single hops, often uphill or with neighbours moving too, and not a path across the film.", "method": "Plane-wave PAW DFT in our DFT code, in neutral cells at the host's own lattice, with a Gaussian smearing of 0.1 eV and no vibrational terms. r²SCAN relaxed the atoms to about 0.025 eV/Å, and ran climbing-image elastic bands to 0.06, at the one k-point (¼, ¼, ¼) and without the program's default test that a top has only one unstable direction. Its energies are single points with a search for lower electronic states, on a shifted 2×2×2 mesh, with a smooth cutoff centred on 570 eV, and are extrapolated to no smearing. PBEsol and RPBE have the same structures, scaled to the host's volume in that functional, with no relaxation or search of their own, so a very low barrier can come out negative. They start from r²SCAN's state, or for a foreign guest from V to Ni afresh, with a moment on it.", "search": "The learned potential PET-MAD-S 1.6 let the guest fall, up to six times, to any lower state that it found within 2 Å or behind a barrier under 0.3 eV. It then pulled it in up to 16 directions until it rested in a well 2 Å or more away, and relaxed up to six of those paths. r²SCAN ran up to four of the lowest. From r²SCAN's start, another learned potential then made bands to up to 32 points around the guest, and r²SCAN ran up to three of the lowest. Where r²SCAN met a lower start, both searches proposed again from there, for up to six rounds in all. r²SCAN's lowest band from the last start that moves the guest 1.8 Å or more is given, with any that ends in a well preferred.", "definitions": "The solution energy is the cell's with the guest, less the host's and that of an atom of the guest's element. Where the host relaxed to a lower state once the guest was taken out, that state is the reference (host_settled_by_eV). The barrier is the path's top over its start, and the top over the element is the sum of those two. Any settling of the glass along the path counts in its top and end. Where the guest's resting place includes the chief moves of a still lower state, which the same cell reached once a guest was taken out in another run, that one is the reference (host_settled_in_another_run_by_eV). An element's reference is its crystal, relaxed in each functional: face-centred cubic Ir. A rate is (kT/h) exp(−barrier/kT), with that prefactor assumed, for a guest that is already at the start. It ignores the hop back, and so is no rate of diffusion. Neighbours lie within 0.45 Å of the sum of the two covalent radii. Charges and volumes are Bader's, and are null where the program warned of unstable basins at or beside the guest, and for Be, whose charges proved erratic. Moments are Hirshfeld's, and in a host that is otherwise no magnet a small one on the cell alone may be an artefact. atoms_near lists those within 3.6 Å of the guest, by their x, y and z from it in Å. band is at the one k-point, and gives each image's distance of the guest from its start in Å, and its energy in eV. Of the other bands, an unfinished one was usually stopped as too high, so its top is no saddle, and one to no well ends under 0.05 eV below its top. band's_warnings are the program's own codes. estimated_change_at_a_relaxed_volume_eV comes from the pressures and the bulk modulus, and isn't included in any value.", "lab_check": "This missed its check. It rests on three loose measurements of Cu's activation energy, with a mark of 25% on average. The last probably includes the energy of solution, and our mean top over the element is 58% under it. We found no value that we could use for amorphous Ta–N, Ta–Si–N, Ti–Si–N, W–N or a carbide. In 32 scored cases in metallic glasses the same barrier was on average 53% off, and too low in all. So these single hops' barriers and rates shouldn't be taken for those of long-range diffusion. No solution energy was checked.", "known_errors": "Sites differ, so in nitrides and carbides a case's mean solution energy has a standard error of about 0.24 eV (34% of its typical size), and its mean barrier one of 0.23 eV (18%). In other hosts those are 0.16 eV (26%) and 0.18 eV (16%). A missed path leaves a barrier too high, and a missed site leaves a solution energy too high and usually its barrier too low. A settling of the glass that no run exposed counts as binding, and leaves a solution energy too low. The later rounds of the search lowered the first round's top by over 0.1 eV in 161 of 791 voids. In 5% of hops the motion across the top is chiefly the host's, so the barrier of the guest's own step may differ. In 15 cases, a search twice as hard from another seed moved 90 solution energies by a mean of 0.24 eV (31% of their mean size): 22 down and 14 up by over 0.1 eV, and at worst by 2.0. It moved 88 barriers by a mean of 0.29 eV (22% of their mean size): 22 down and 24 up by over 0.1 eV, and at worst by 2.5. It moved those 15 cases' mean barriers by a mean of 0.16 eV (12% of their mean size). Going from the one k-point to the mesh moved 1309 barriers of voids and vacancies by a mean of 0.05 eV (5% of their mean size), and a 3×3×3 mesh then moved 16 voids' barriers by a mean of 0.02 eV (1% of their mean size). VASP's r²SCAN, on the same structures, differed from 23 barriers by a mean of 0.005 eV (0.5% of their mean size). The test of a top's order left 13 voids' barriers unchanged, 12 of them in metallic glasses. Three more, in trial cells of nitrides, gave no comparison, as the repeat found a lower start. No larger cell was tried.", "the_host": {"cells": "3 periodic cells with no surface, chosen from four or five for a low energy and no strong Bragg peak, though so small a cell can be partly ordered or demixed. Learned potentials quenched them from the melt (NEP89, under 1 GPa, at about 100 K/ps; PET-MAD-S 1.6 at about 200 K/ps), with springs to keep hot anions from pairing. The learned PET-MAD-S 1.6 annealed each briefly and kept whichever of 500 or more local disturbances, swaps of unlike atoms among them, lowered it, and r²SCAN relaxed it to about zero stress. Such a glass can still settle further, and a deposited film can be more porous, less pure or crystalline.", "atoms_in_a_cell": {"N": 56, "Nb": 56}, "in_r²SCAN_without_spin": {"density_g_cm3": 7.47, "one_cell's_rough_bulk_modulus_GPa": 240, "states_at_the_Fermi_level_per_eV_and_atom": 0.36, "mean_Bader_charges_e": {"N": -1.64, "Nb": 1.64}}}, "over_the_voids": {"solution_energy_eV": {"count": 6, "mean": {"r²SCAN": 0.71, "PBEsol": 0.59, "RPBE": 0.85}, "r²SCAN's_range": [1.56], "r²SCAN's_standard_error": 0.29, "methods'_agreement_beyond_0.05_eV": {"on_each_member's_sign": {"agree": 4, "disagree": 1, "too_close_to_tell": 1}, "on_each_pair's_order": {"agree": 13, "disagree": 2}}}, "barrier_eV": {"count": 6, "mean": {"r²SCAN": 1.88, "PBEsol": 1.9, "RPBE": 1.72}, "r²SCAN's_range": [0.99, 2.59], "r²SCAN's_standard_error": 0.26, "methods'_agreement_beyond_0.05_eV": {"on_each_member's_sign": {"agree": 6, "disagree": 0}, "on_each_pair's_order": {"agree": 11, "disagree": 2, "too_close_to_tell": 2}}}, "top_over_the_element_eV": {"count": 6, "mean": {"r²SCAN": 2.6, "PBEsol": 2.49, "RPBE": 2.57}, "r²SCAN's_range": [1.6, 3.49], "r²SCAN's_standard_error": 0.28, "methods'_agreement_beyond_0.05_eV": {"on_each_member's_sign": {"agree": 6, "disagree": 0}, "on_each_pair's_order": {"agree": 15, "disagree": 0}}}}, "voids": [{"cell": 1, "doubts": ["Some of these results are doubtful; see the notes after them."], "solution_energy_eV": {"r²SCAN": 1.3, "PBEsol": 1.15, "RPBE": 1.45}, "barrier_eV": {"r²SCAN": 1.84, "PBEsol": 1.56, "RPBE": 1.68}, "top_over_the_element_eV": {"r²SCAN": 3.14, "PBEsol": 2.71, "RPBE": 3.13}, "end_over_start_eV": {"r²SCAN": 1.18, "PBEsol": 1.19, "RPBE": 1.11}, "log10_of_the_hop's_rate_per_s": {"100 °C": {"r²SCAN": -12.0, "PBEsol": -8.2, "RPBE": -9.7, "spread": 3.8}, "400 °C": {"r²SCAN": -0.6, "PBEsol": 1.5, "RPBE": 0.6, "spread": 2.1}}, "in_r²SCAN": {"start's_distance_from_the_void_Å": 0.2, "at_the_start": {"neighbours": {"N": {"count": 4, "shortest_Å": 2.04, "mean_Å": 2.2}, "Nb": {"count": 9, "shortest_Å": 2.63, "mean_Å": 2.87}}, "charge_e": -0.24, "volume_Å³": 16.1, "moment_μB": 0.0, "atoms_near": "N -0.42 1.95 -0.44; N 1.14 0.74 1.60; N 0.08 -2.13 -0.18; N -2.53 -0.02 -0.16; Nb 1.01 -1.44 -1.96; Nb 2.67 0.19 0.20; Nb -1.71 0.90 -1.94; Nb 1.20 -1.96 1.53; Nb -1.79 -1.95 -0.93; Nb 1.11 1.57 -2.05; Nb -2.07 1.86 0.91; Nb -0.33 0.59 3.05; N -1.01 -1.16 -2.73; N -0.46 -1.56 2.68; N 2.53 0.07 -2.08; N 2.46 2.16 -0.42; Nb 1.23 2.90 1.15; N -0.56 2.67 2.31"}, "host_atoms_displaced_over_1_Å_at_the_start": {}, "rise_in_the_cell's_pressure_on_insertion_GPa": 1.49, "estimated_change_at_a_relaxed_volume_eV": {"solution_energy": -0.04, "barrier": 0.01}, "at_the_top": {"neighbours": {"N": {"count": 3, "shortest_Å": 2.02, "mean_Å": 2.08}, "Nb": {"count": 8, "shortest_Å": 2.61, "mean_Å": 2.96}}, "charge_e": -0.19, "volume_Å³": 17.7, "moment_μB": 0.0, "atoms_near": "N 0.17 -1.73 -1.03; N 1.17 1.48 0.80; N 0.25 -1.50 1.55; Nb 1.90 -1.75 0.33; Nb -1.75 -1.24 -1.67; N -2.46 0.65 -0.97; Nb -0.22 1.38 2.40; Nb 2.65 0.86 -0.55; Nb 1.01 -0.79 -2.65; N -0.34 2.63 -1.33; Nb -1.90 2.47 0.08; Nb -3.11 -0.25 0.77; N 3.11 -0.29 1.14; N -2.37 1.35 1.98; Nb -1.42 -2.62 1.69; Nb -1.60 1.51 -2.74; N -2.75 -2.21 -0.09"}, "moving_most_across_the_top": "N, 2.2 Å from the guest", "at_the_end": {"neighbours": {"N": {"count": 2, "shortest_Å": 2.11, "mean_Å": 2.11}, "Nb": {"count": 6, "shortest_Å": 2.51, "mean_Å": 2.75}}, "charge_e": -0.57, "volume_Å³": 19.3, "moment_μB": 0.0}, "jump_Å": 2.31, "neighbours_left_behind": 9, "other_atoms_that_moved_over_1_Å": ["N 2.2", "Nb 1.5"], "band": [[0.0, 0.0], [0.1, 0.24], [0.4, 0.97], [0.8, 1.43], [1.0, 1.8], [1.0, 1.14], [1.1, 0.23], [1.1, 0.51], [1.2, 0.96], [1.8, 1.49], [2.3, 1.11]], "band's_warnings": ["neb_end_point"], "other_bands'_tops_eV": ["3.24 (unfinished)", "3.33 (unfinished)", "3.33 (unfinished)"], "moved_with_spin": false, "rise_in_the_cell's_pressure_from_start_to_top_GPa": -0.25}, "notes_on_the_results": {"doubts": ["The motion across the top is chiefly that of other atoms, so the barrier of the hopping atom's own step may differ."]}}, {"cell": 1, "solution_energy_eV": {"r²SCAN": 1.16, "PBEsol": 1.26, "RPBE": 1.23}, "barrier_eV": {"r²SCAN": 2.33, "PBEsol": 2.47, "RPBE": 2.33}, "top_over_the_element_eV": {"r²SCAN": 3.49, "PBEsol": 3.73, "RPBE": 3.56}, "end_over_start_eV": {"r²SCAN": 0.85, "PBEsol": 0.88, "RPBE": 0.89}, "log10_of_the_hop's_rate_per_s": {"100 °C": {"r²SCAN": -18.6, "PBEsol": -20.5, "RPBE": -18.5, "spread": 2.0}, "400 °C": {"r²SCAN": -4.3, "PBEsol": -5.4, "RPBE": -4.3, "spread": 1.1}}, "in_r²SCAN": {"start's_distance_from_the_void_Å": 0.7, "at_the_start": {"neighbours": {"N": {"count": 2, "shortest_Å": 2.2, "mean_Å": 2.21}, "Nb": {"count": 8, "shortest_Å": 2.56, "mean_Å": 2.8}}, "charge_e": -1.04, "volume_Å³": 19.8, "moment_μB": 0.0, "atoms_near": "N -1.10 0.23 -1.89; N 1.46 -1.66 0.10; Nb -1.52 -0.53 1.99; Nb -1.71 1.86 -0.54; Nb 1.65 -0.32 1.96; Nb -0.55 -2.78 0.18; Nb 1.37 2.48 0.29; Nb 0.55 1.43 -2.46; Nb 2.78 0.04 -0.89; N 1.54 -0.48 -2.56; N -2.44 -1.73 0.43; Nb -2.16 -1.50 -1.77; N -0.16 2.97 -1.10; N -0.25 -2.49 -2.09; N -0.30 -2.42 2.22; N 3.00 1.18 0.96; N 0.13 -0.08 3.49"}, "host_atoms_displaced_over_1_Å_at_the_start": {"N": 1}, "rise_in_the_cell's_pressure_on_insertion_GPa": 2.78, "estimated_change_at_a_relaxed_volume_eV": {"solution_energy": -0.14, "barrier": -0.02}, "at_the_top": {"neighbours": {"N": {"count": 1, "shortest_Å": 2.15, "mean_Å": 2.15}, "Nb": {"count": 7, "shortest_Å": 2.46, "mean_Å": 2.8}}, "charge_e": -1.03, "volume_Å³": 20.8, "moment_μB": 0.0, "atoms_near": "N 0.01 2.10 0.43; Nb -2.04 0.16 -1.38; Nb 1.43 1.69 -1.15; Nb 1.60 -1.63 1.06; Nb -1.54 -1.83 1.05; Nb -0.62 1.15 2.29; N 2.88 -0.01 0.01; N -0.52 1.84 -2.33; N 0.05 -1.53 2.61; N -2.29 -0.11 2.17; N -1.20 -0.95 -2.87; N -2.75 1.95 -0.19; N 1.41 -2.99 -0.82; Nb 2.68 -1.12 -1.80; Nb 0.42 0.25 -3.42; Nb -1.23 3.26 -0.82"}, "moving_most_across_the_top": "N, 4.3 Å from the guest", "at_the_end": {"neighbours": {"N": {"count": 2, "shortest_Å": 2.02, "mean_Å": 2.05}, "Nb": {"count": 8, "shortest_Å": 2.49, "mean_Å": 2.84}}, "charge_e": -0.78, "volume_Å³": 19.9, "moment_μB": 0.0}, "jump_Å": 3.1, "neighbours_left_behind": 6, "other_atoms_that_moved_over_1_Å": ["Nb 1.7"], "band": [[0.0, 0.0], [0.0, 0.25], [0.6, 1.13], [1.2, 2.39], [1.6, 2.47], [1.8, 2.35], [2.0, 2.38], [2.0, 2.02], [2.2, 1.57], [2.6, 1.29], [3.1, 0.9]], "other_bands'_tops_eV": ["2.67", "3.84 (unfinished)", "4.23 (unfinished)"], "moved_with_spin": false, "rise_in_the_cell's_pressure_from_start_to_top_GPa": 0.23}}, {"cell": 2, "solution_energy_eV": {"r²SCAN": 1.56, "PBEsol": 1.51, "RPBE": 1.66}, "barrier_eV": {"r²SCAN": 0.99, "PBEsol": 0.8, "RPBE": 0.69}, "top_over_the_element_eV": {"r²SCAN": 2.55, "PBEsol": 2.31, "RPBE": 2.35}, "end_over_start_eV": {"r²SCAN": 0.9, "PBEsol": 0.61, "RPBE": 0.55}, "log10_of_the_hop's_rate_per_s": {"100 °C": {"r²SCAN": -0.5, "PBEsol": 2.1, "RPBE": 3.5, "spread": 4.0}, "400 °C": {"r²SCAN": 5.7, "PBEsol": 7.2, "RPBE": 8.0, "spread": 2.3}}, "host_settled_in_another_run_by_eV": {"r²SCAN": 0.34}, "in_r²SCAN": {"at_the_start": {"neighbours": {"N": {"count": 3, "shortest_Å": 1.99, "mean_Å": 2.15}, "Nb": {"count": 6, "shortest_Å": 2.55, "mean_Å": 2.89}}, "charge_e": -0.06, "volume_Å³": 18.9, "moment_μB": 0.0, "atoms_near": "N -1.31 -1.34 -0.68; N 1.84 0.75 0.88; N -1.69 1.52 0.20; Nb 1.04 -0.64 2.23; Nb 0.37 -1.84 -1.88; Nb 2.66 -0.72 -0.37; Nb -2.85 -0.22 0.54; N -0.43 0.62 2.81; N 1.90 -0.37 -2.28; Nb -1.41 -2.51 1.12; N 2.07 -2.07 1.20; N -1.13 1.09 -2.89; Nb -0.65 3.30 0.14; Nb -1.98 1.82 2.37; N 1.17 3.35 -0.57"}, "host_atoms_displaced_over_1_Å_at_the_start": {"Nb": 1}, "rise_in_the_cell's_pressure_on_insertion_GPa": 2.47, "estimated_change_at_a_relaxed_volume_eV": {"solution_energy": -0.14, "barrier": -0.03}, "at_the_top": {"neighbours": {"N": {"count": 3, "shortest_Å": 1.91, "mean_Å": 2.21}, "Nb": {"count": 6, "shortest_Å": 2.68, "mean_Å": 2.95}}, "charge_e": -0.06, "volume_Å³": 20.1, "moment_μB": 0.0, "atoms_near": "N -1.53 -1.15 -0.02; N 1.63 0.15 -1.57; N 1.71 1.08 1.36; Nb 2.64 -0.44 0.20; Nb 0.60 -1.77 -1.97; Nb 0.83 -0.19 2.66; N -1.93 1.98 0.78; Nb -2.88 0.14 1.00; N 1.87 -1.69 1.74; N -1.37 1.56 -2.40; Nb -1.56 -2.22 1.73; Nb 0.31 0.75 -3.16; N -0.61 1.06 3.28; Nb -2.74 -1.58 -1.51"}, "moving_most_across_the_top": "the guest", "at_the_end": {"neighbours": {"N": {"count": 3, "shortest_Å": 1.99, "mean_Å": 2.09}, "Nb": {"count": 8, "shortest_Å": 2.52, "mean_Å": 2.86}}, "charge_e": -0.45, "volume_Å³": 19.0, "moment_μB": 0.0}, "jump_Å": 2.17, "neighbours_left_behind": 4, "other_atoms_that_moved_over_1_Å": ["Nb 1.3"], "band": [[0.0, 0.0], [0.1, 0.1], [0.4, 0.66], [0.7, 1.05], [1.3, 0.54], [0.41], [1.5, 0.48], [1.6, 0.72], [1.8, 0.9], [1.9, 0.81], [2.2, 0.86]], "band's_warnings": ["neb_end_point"], "other_bands'_tops_eV": ["1.05", "1.05", "1.95", "1.27 (unfinished)", "1.95 (unfinished)", "1.95 (unfinished)"], "proposed_paths_that_gave_no_band": 1, "moved_with_spin": false, "rise_in_the_cell's_pressure_from_start_to_top_GPa": 0.29}}, {"cell": 2, "took_the_site_of_a_host_atom": "Nb", "doubts": ["Some of these results are doubtful; see the notes after them."], "solution_energy_eV": {"r²SCAN": 0.07, "PBEsol": 0.09, "RPBE": 0.23}, "barrier_eV": {"r²SCAN": 2.59, "PBEsol": 2.46, "RPBE": 2.31}, "top_over_the_element_eV": {"r²SCAN": 2.65, "PBEsol": 2.55, "RPBE": 2.54}, "end_over_start_eV": {"r²SCAN": 2.43, "PBEsol": 2.34, "RPBE": 2.19}, "log10_of_the_hop's_rate_per_s": {"100 °C": {"r²SCAN": -22.0, "PBEsol": -20.3, "RPBE": -18.4, "spread": 3.6}, "400 °C": {"r²SCAN": -6.2, "PBEsol": -5.2, "RPBE": -4.2, "spread": 2.0}}, "host_settled_by_eV": {"r²SCAN": 0.91}, "in_r²SCAN": {"start's_distance_from_the_void_Å": 2.0, "at_the_start": {"neighbours": {"N": {"count": 2, "shortest_Å": 2.09, "mean_Å": 2.12}, "Nb": {"count": 9, "shortest_Å": 2.69, "mean_Å": 2.99}}, "charge_e": -0.64, "volume_Å³": 21.2, "moment_μB": 0.0, "atoms_near": "N -1.66 -1.16 -0.49; N 0.98 1.91 0.21; Nb 2.35 0.75 -1.06; Nb -1.00 -2.50 0.94; Nb -2.80 0.58 0.21; Nb -0.10 2.56 -1.48; Nb -0.72 2.52 1.39; N 1.76 -0.87 -2.25; N -1.67 1.00 2.29; Nb 2.04 1.35 1.89; Nb 2.17 -2.15 -0.64; Nb -2.16 -0.11 -2.31; Nb 1.80 -1.45 2.19; N -1.98 2.62 -0.31; N 1.04 -3.01 0.98; N -0.56 -1.74 2.89; N -0.70 -1.47 -3.20"}, "host_atoms_displaced_over_1_Å_at_the_start": {"Nb": 1}, "rise_in_the_cell's_pressure_on_insertion_GPa": 1.3, "estimated_change_at_a_relaxed_volume_eV": {"solution_energy": 0.02, "barrier": -0.05}, "at_the_top": {"neighbours": {"N": {"count": 2, "shortest_Å": 1.99, "mean_Å": 2.09}, "Nb": {"count": 7, "shortest_Å": 2.55, "mean_Å": 2.78}}, "charge_e": -0.6, "volume_Å³": 20.2, "moment_μB": 0.0, "atoms_near": "N -1.69 1.01 0.33; N -0.09 -1.78 1.26; Nb -0.27 2.53 -0.21; N 1.79 0.04 1.95; Nb -1.79 -0.46 1.91; Nb 2.43 1.30 0.30; Nb -0.67 -2.59 -0.75; Nb 2.31 -1.54 0.59; Nb -2.50 0.25 -1.37; N 1.48 2.07 -1.39; Nb 0.42 1.42 2.63; N -1.53 -1.37 -2.26; N 1.44 -3.00 -0.72; N 1.39 2.80 1.42; Nb 0.78 -1.44 3.15; N -1.49 2.63 -1.93"}, "moving_most_across_the_top": "Nb, 3.0 Å from the guest", "at_the_end": {"neighbours": {"N": {"count": 3, "shortest_Å": 2.01, "mean_Å": 2.07}, "Nb": {"count": 8, "shortest_Å": 2.5, "mean_Å": 2.85}}, "charge_e": -0.38, "volume_Å³": 19.5, "moment_μB": 0.0}, "jump_Å": 2.01, "neighbours_left_behind": 6, "other_atoms_that_moved_over_1_Å": [], "band": [[0.0, 0.0], [0.2, 0.16], [0.5, 0.89], [1.0, 1.82], [2.05], [1.5, 2.33], [1.6, 2.53], [1.7, 2.41], [1.9, 2.37], [2.0, 2.28]], "other_bands'_tops_eV": ["3.06 (unfinished)", "3.10 (unfinished)", "3.82 (unfinished)", "4.01 (unfinished)"], "moved_with_spin": false, "rise_in_the_cell's_pressure_from_start_to_top_GPa": 1.56}, "notes_on_the_results": {"doubts": ["The host settled by 0.9 eV around this guest, so its cell is no longer quite the one that other guests met."]}}, {"cell": 3, "solution_energy_eV": {"r²SCAN": 0.35, "PBEsol": 0.01, "RPBE": 0.47}, "barrier_eV": {"r²SCAN": 1.25, "PBEsol": 1.56, "RPBE": 1.13}, "top_over_the_element_eV": {"r²SCAN": 1.6, "PBEsol": 1.57, "RPBE": 1.6}, "end_over_start_eV": {"r²SCAN": 0.81, "PBEsol": 0.97, "RPBE": 0.7}, "log10_of_the_hop's_rate_per_s": {"100 °C": {"r²SCAN": -3.9, "PBEsol": -8.2, "RPBE": -2.4, "spread": 5.8}, "400 °C": {"r²SCAN": 3.8, "PBEsol": 1.5, "RPBE": 4.6, "spread": 3.1}}, "in_r²SCAN": {"start's_distance_from_the_void_Å": 1.5, "at_the_start": {"neighbours": {"N": {"count": 3, "shortest_Å": 2.06, "mean_Å": 2.16}, "Nb": {"count": 8, "shortest_Å": 2.67, "mean_Å": 2.96}}, "charge_e": -0.38, "volume_Å³": 19.6, "moment_μB": 0.0, "atoms_near": "N 0.53 -1.83 0.80; N -0.10 2.06 -0.47; N 0.55 1.11 1.95; Nb 1.95 -0.45 1.76; Nb -1.57 -1.18 -1.84; Nb 1.91 1.68 -1.03; Nb -1.04 2.23 1.47; Nb -1.31 1.74 -1.93; Nb 1.30 -1.00 -2.46; N -2.86 0.41 -1.14; N -0.68 0.02 -3.29; N -2.34 -2.39 -0.38; Nb -0.59 -2.24 2.49; N 3.06 1.36 0.70; N 3.12 -0.33 -1.48; Nb -0.23 -3.46 -0.39; N -2.96 1.17 1.63; N -0.21 -2.68 -2.38"}, "host_atoms_displaced_over_1_Å_at_the_start": {"N": 1, "Nb": 2}, "rise_in_the_cell's_pressure_on_insertion_GPa": 0.91, "estimated_change_at_a_relaxed_volume_eV": {"solution_energy": -0.02, "barrier": -0.07}, "at_the_top": {"neighbours": {"N": {"count": 2, "shortest_Å": 2.0, "mean_Å": 2.06}, "Nb": {"count": 6, "shortest_Å": 2.58, "mean_Å": 2.74}}, "charge_e": -0.51, "volume_Å³": 19.2, "moment_μB": 0.0, "atoms_near": "N -0.79 -1.20 1.39; N -1.04 1.86 -0.07; Nb 0.25 -0.28 -2.56; Nb 0.95 2.33 -0.63; N 2.31 0.69 -1.17; Nb -2.40 -0.10 -1.40; Nb 1.45 0.91 2.20; Nb -1.19 -2.57 -0.12; Nb 1.14 -2.01 1.67; N -1.20 -1.93 -2.03; N -0.21 2.03 2.36; N 2.82 -0.59 1.80; N -1.54 1.19 -2.79; N 2.21 2.49 0.93; N -3.23 -1.44 -0.03; N 1.63 -1.81 -2.62"}, "moving_most_across_the_top": "the guest", "at_the_end": {"neighbours": {"N": {"count": 2, "shortest_Å": 2.02, "mean_Å": 2.04}, "Nb": {"count": 8, "shortest_Å": 2.67, "mean_Å": 2.87}}, "charge_e": -0.52, "volume_Å³": 18.2, "moment_μB": 0.0}, "jump_Å": 2.29, "neighbours_left_behind": 5, "other_atoms_that_moved_over_1_Å": ["N 1.1", "Nb 1.1"], "band": [[0.0, 0.0], [0.0, 0.3], [0.3, 0.42], [0.6, 0.41], [0.8, 0.78], [1.3], [1.6, 1.13], [2.1, 1.03], [2.3, 0.91], [2.3, 0.95]], "band's_warnings": ["neb_end_point"], "other_bands'_tops_eV": ["2.28 (unfinished)", "3.49 (unfinished)", "3.52 (unfinished)"], "proposed_paths_that_gave_no_band": 1, "moved_with_spin": false, "rise_in_the_cell's_pressure_from_start_to_top_GPa": 1.18}}, {"cell": 3, "took_the_site_of_a_host_atom": "Nb", "doubts": ["Some of these results are doubtful; see the notes after them."], "solution_energy_eV": {"PBEsol": -0.48, "RPBE": 0.06}, "barrier_eV": {"r²SCAN": 2.31, "PBEsol": 2.58, "RPBE": 2.16}, "top_over_the_element_eV": {"r²SCAN": 2.15, "PBEsol": 2.1, "RPBE": 2.22}, "end_over_start_eV": {"r²SCAN": 1.83, "PBEsol": 2.12, "RPBE": 1.69}, "log10_of_the_hop's_rate_per_s": {"100 °C": {"r²SCAN": -18.3, "PBEsol": -22.0, "RPBE": -16.3, "spread": 5.7}, "400 °C": {"r²SCAN": -4.1, "PBEsol": -6.2, "RPBE": -3.0, "spread": 3.2}}, "host_settled_by_eV": {"r²SCAN": 0.64}, "in_r²SCAN": {"start's_distance_from_the_void_Å": 2.4, "at_the_start": {"neighbours": {"N": {"count": 3, "shortest_Å": 2.11, "mean_Å": 2.17}, "Nb": {"count": 8, "shortest_Å": 2.63, "mean_Å": 3.03}}, "charge_e": -0.4, "volume_Å³": 20.7, "moment_μB": 0.0, "atoms_near": "N 2.01 0.25 -0.58; N -2.13 -0.43 0.15; N -0.85 1.67 -1.18; Nb 2.07 -0.79 1.42; Nb -2.09 -0.04 -1.88; Nb -1.71 -0.74 2.11; Nb 0.21 -2.84 0.49; Nb 2.07 -1.64 -1.51; Nb 0.05 3.12 -0.08; N -0.53 -0.44 -3.11; N -0.71 0.62 3.21; Nb 0.58 2.10 2.65; Nb 0.22 1.76 -2.97; N 0.55 -3.21 -1.50"}, "host_atoms_displaced_over_1_Å_at_the_start": {"N": 3, "Nb": 1}, "rise_in_the_cell's_pressure_on_insertion_GPa": 0.21, "estimated_change_at_a_relaxed_volume_eV": {"solution_energy": -0.01, "barrier": -0.13}, "at_the_top": {"neighbours": {"N": {"count": 3, "shortest_Å": 1.96, "mean_Å": 2.16}, "Nb": {"count": 9, "shortest_Å": 2.48, "mean_Å": 3.06}}, "charge_e": -0.28, "volume_Å³": 20.3, "moment_μB": 0.0, "atoms_near": "N 1.18 -0.78 -1.35; N 0.55 1.80 0.90; N -1.96 0.77 -1.24; Nb 0.80 -1.88 1.41; Nb -1.27 2.33 -0.11; Nb 2.85 -0.49 -0.13; N 0.50 2.05 -2.01; Nb -0.63 1.20 2.59; Nb 2.14 1.08 2.12; N 0.89 -0.40 3.16; Nb 1.69 0.43 -2.82; Nb 1.81 2.75 -0.58; Nb -0.95 0.96 -3.08; Nb 0.73 -2.59 -2.03; N 2.34 -2.54 0.14; N -1.92 -0.28 2.98"}, "moving_most_across_the_top": "the guest", "at_the_end": {"neighbours": {"N": {"count": 3, "shortest_Å": 1.96, "mean_Å": 2.14}, "Nb": {"count": 8, "shortest_Å": 2.54, "mean_Å": 2.86}}, "charge_e": -0.41, "volume_Å³": 19.7, "moment_μB": 0.0}, "jump_Å": 2.11, "neighbours_left_behind": 5, "other_atoms_that_moved_over_1_Å": ["N 1.1"], "band": [[0.0, 0.0], [0.2, 0.19], [0.5, 0.76], [1.1, 1.89], [1.5, 2.34], [1.9, 2.23], [2.0, 1.96], [2.0, 2.2], [2.0, 2.04], [2.1, 1.94], [2.1, 1.95]], "band's_warnings": ["neb_end_point"], "other_bands'_tops_eV": ["2.42", "3.05 (unfinished)"], "moved_with_spin": false, "rise_in_the_cell's_pressure_from_start_to_top_GPa": 1.62}, "notes_on_the_results": {"doubts": ["The host settled by 0.6 eV around this guest, so its cell is no longer quite the one that other guests met."]}}], "run_times": ["a search for paths on the learned potential PET-MAD-S 1.6 (113 atoms): 4,213 s on 16 vCPUs (AMD EPYC).", "r²SCAN relaxations and elastic bands in our DFT code, for a guest in a void, 13 runs (113 atoms): 28 to 105 s each on one H200.", "searches for saddles and their ends with a learned potential, and not DFT, 6 runs (113 atoms): 68 to 160 s each on one shared H100.", "searches for lower electronic states, and single points in r²SCAN, PBEsol and RPBE, in our DFT code, 8 runs (112 to 113 atoms): 35 to 104 s each on one H200.", "a search for paths on the learned potential PET-MAD-S 1.6 (113 atoms): 3,278 s on 4 vCPUs (AMD EPYC).", "r²SCAN relaxation of an element's crystal in our DFT code (1 atoms): 9 s on 8 vCPUs (AMD EPYC).", "PBEsol relaxation of an element's crystal in our DFT code (1 atoms): 7 s on 8 vCPUs (AMD EPYC).", "RPBE relaxation of an element's crystal in our DFT code (1 atoms): 7 s on 8 vCPUs (AMD EPYC).", "searches for lower electronic states, and single points in r²SCAN, PBEsol and RPBE, in our DFT code, 3 runs (112 atoms): 953 to 1,209 s each on 16 vCPUs (AMD EPYC)."]}